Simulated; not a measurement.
{"formula": "TiCu", "space_group": "P4mm", "property": "Bader charges", "method": {"name": "r²SCAN, with Bader's analysis of an all-electron density by linearised augmented plane waves (LAPW), on the structure that was relaxed by PAW", "program": "The DFT code, after a first analysis in the DFT code", "known_error": "LAPW is used since a first analysis by PAW showed a very flat density between the atoms. There a small change of the density can create, remove or multiply the electrons outside the atoms, and the DFT code warns that even a small error or strain can change an atom's charge by over 1 e. We give no figure for LAPW's own error, and these values are for one functional, one volume and one k-mesh, and for its default basis. A larger basis can still change or remove a faint maximum."}, "notes": ["Sites are numbered by element in the order of the structure's list, and are given only where an element's atoms differ by 0.05 e or more.", "A Bader charge is not an oxidation state: in a salt it's usually smaller, and in an alloy it also counts how the atoms share the space.", "Our own script averages the atoms' charges, and gives any maximum of the density on a bond between two like atoms of a non-metal or metalloid to those atoms.", "Electrons between the atoms, as in an electride, count as an atom's unless the density has a maximum there.", "The remaining notes are on the crystal's structure and ground state.", "r²SCAN can give a metal moments that are too large, or that the real one lacks, and can choose the wrong order."], "caution": "The crystal's structure or ground state is in some doubt; see the notes after the results.", "values": {"mean_charges_e": {"Ti": 0.97, "Cu": -0.87}, "charges_of_unlike_sites_e": {"Ti1": 1.27, "Ti2": 0.8, "Ti3": 0.83, "Cu1": -0.73, "Cu2": -1.19, "Cu3": -0.7}, "mean_basin_volumes_Å3": {"Ti": 12.2, "Cu": 15.9}, "electrons_outside_the_atoms_per_formula_unit": 0.1}, "structure": {"cell": {"a": 3.061, "c": 9.108}, "sites": [["Ti", "1a", 0, 0, 0], ["Ti", "1a", 0, 0, 0.3452], ["Ti", "1b", 0.5, 0.5, 0.539], ["Cu", "1a", 0, 0, 0.7014], ["Cu", "1b", 0.5, 0.5, 0.17], ["Cu", "1b", 0.5, 0.5, 0.8409]], "relaxed_in": "r²SCAN", "starting_structure": "a calculated one from the Alexandria database"}, "ground_state": {"method": "r²SCAN", "program": "dft", "energy_above_hull_meV_per_atom": 40, "magnetic_order": "antiferromagnetic", "kind_of_order_is_decided_in_this_method": false}, "notes_on_the_results": {"notes": ["The density has maxima away from the nuclei, whose 0.10 electrons per formula unit belong to no atom.", "Those maxima are faint: on the way to a nearby nucleus the density falls by at most 0.39%. The charges of a formula unit's atoms add up to the electrons outside the atoms, and so depend on them too.", "Without the faint maxima, the charge of one of Ti's sites would be about 0.14 e lower, by a rough estimate that shares each maximum equally among its nearest atoms.", "No other run in this record confirms LAPW's figures.", "The LAPW run was spin-polarised, and its cell of 12 atoms ended with an absolute magnetisation of 1.79 μB, for the first analysis's 1.76.", "The remaining notes are on the crystal's structure and ground state.", "The crystal lies 40 meV per atom above another structure of this formula, a measured one (COD 1524654) in space group P4/nmm.", "The magnetic order is undecided, since the lowest states are too close to rank with confidence."]}, "run_times": {"this_property": ["r²SCAN single point with Bader charges (12 atoms, 512 k-points, spin-polarised): 96 s on 16 vCPUs (Intel Xeon).", "r²SCAN all-electron LAPW single point with Bader charges (12 atoms, 512 k-points, spin-polarised): 7.0 min on 4 vCPUs (Intel Xeon).", "Together these used 54 vCPU-minutes."]}}